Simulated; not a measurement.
{"formula": "Tl2TiI2Br4", "space_group": "I4/mmm", "property": "spin–orbit splittings at the band edges", "method": {"name": "r²SCAN with spin–orbit coupling", "program": "dft", "known_error": "In our tests on 11 semiconductors with no atom heavier than tellurium, r²SCAN's split-off energies were typically 5% under the measured ones (in Carrier and Wei, arXiv:cond-mat/0403409), while its gaps are usually too narrow, and its spin splittings have had only one test against measurement (Sakano et al., arXiv:1205.3005)."}, "notes": ["The bands, and so the gap, were made self-consistent with spin–orbit coupling, with no atom moved.", "The crystal has an inversion, which with time reversal keeps every level twofold, so no band's spins are split.", "Coordinates of k are in the reciprocal axes of the conventional cell.", "The remaining notes are on the crystal's structure and ground state.", "The gap of a halide in r²SCAN+rVV10 is typically 25 to 35% too narrow, by our tests."], "structure": {"cell": {"a": 7.241, "c": 11.098}, "sites": [["Tl", "4d", 0, 0.5, 0.25], ["Ti", "2a", 0, 0, 0], ["I", "4e", 0, 0, 0.2509], ["Br", "8h", 0.2422, 0.2422, 0]], "relaxed_in": "r²SCAN+rVV10", "starting_structure": "a calculated one from the Alexandria database"}, "values": {"r²SCAN_gap_without_the_coupling_eV": 1.2, "r²SCAN_gap_with_the_coupling_eV": 1.17, "valence_top_at": "zone-boundary point k = (0.5, 0.5, 0)", "conduction_bottom_at": "Γ", "valence_spin_splitting_meV": 0, "valence_spin_splitting_coefficient_α_eV_Å": 0, "conduction_spin_splitting_meV": 0, "conduction_spin_splitting_coefficient_α_eV_Å": 0}, "ground_state": {"method": "r²SCAN+rVV10", "program": "dft", "energy_above_hull_meV_per_atom": 13, "magnetic_order": "none"}, "notes_on_the_results": {"notes": ["Without the coupling, the conduction edge at Γ has three levels within 72 meV. With it, the second pair of levels there lies 3.4 meV higher than the first, and the third 74 meV higher. The closest fit to one threefold level has a split-off energy of 5.3 meV. That doesn't count as a value, since unrelated levels can fit so small an energy by chance.", "Without the coupling, the valence edge isn't a threefold level that lies clear of the other bands, so it gets no split-off energy."]}, "run_times": {"this_property": ["r²SCAN single point, 2 runs (9 atoms): 6 s (32 k-points) and 8 s (5×5×5 k-mesh) on 4 vCPUs (Intel Xeon).", "r²SCAN single point with band energies, 2 runs (9 atoms, 32 k-points): 9 s (bands at 18 k-points) and 14 s (bands at 42 k-points) on 4 vCPUs (Intel Xeon).", "r²SCAN+SOC single point with band energies (9 atoms, 32 k-points, with a search for the band edges over many further k-points): 7 s on 16 vCPUs (Intel Xeon).", "Together these used 4.3 vCPU-minutes."]}}